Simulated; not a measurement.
{"material": "amorphous SiO₂/largely crystalline HfO₂ with an oxide layer of 75% Y and 25% Eu", "family": "dipole layers between amorphous silica and largely crystalline hafnia", "design": {"dopant": "Y", "codopant": "Eu", "share": 25}, "added_cations_1e14_per_cm2": {"Eu": 1.81, "Y": 5.44}, "method": "Learned potentials made this structure. NEP89 quenched the two films, and PET-MAD relaxed them, and then, with every mass set to 25 u, melted the middle of the stack at 5000 K, held it at 3200 K for 4.5 ps, cooled it to 1400 K in 9 ps and then to 100 K, and relaxed it. r²SCAN in VASP at 420 eV (PAW, Γ point, dipole correction) then relaxed it for up to 12 steps, towards 0.12 eV/Å. Atoms tagged 0 stayed where the potentials put them, and those tagged 2 moved as one body. A threshold shift is the vacuum step of a blank, which is the same stack with a layer of HfO₂, less this stack's. The learned potential is poor for open 4f shells, so it melted Y in place of Eu, and only the DFT relaxation tells the two apart. There Eu is trivalent, with its 4f electrons held in the core, so their levels are left out of the gap. Our DFT code has no PAW file of Eu, Gd or Yb with 4f in the core, so VASP calculated these cells. The undoped ones are our DFT code's.", "check_against_measurements": "This method missed its check: for six elements, differences between mean shifts were 0.32 V off, where 0.25 was allowed and predicting no change gives 0.44. That supports a large change's direction, and not its size. The other quantities are unchecked. No measured shift was compared for Eu. Measured with Y alone, in other stacks: −0.14 V for 0.1 nm of its oxide, and −0.22 V for 0.7 nm (Zheng et al., IEEE Transactions on Electron Devices, 2022).", "limits": "There is no silicon channel, gate metal or fixed charge, and the layer was put at the interface by hand. The potentials have no explicit long-range electrostatics. PET-MAD's energies favour large dipoles more than r²SCAN's do, so it probably exaggerates differences between layers. The slab's free faces can set its gap. The melt's height is fixed by an assumed volume for each oxide, which the added thickness mostly repeats.", "note": "This is one small glass. Its step scatters from glass to glass by 0.6 to 1.2 V, depending on the layer, so only the mean of many is a prediction. A state's shares are of its weight inside VASP's PAW spheres, and another division would give other shares.", "zero_of_the_shifts": "The blank only adds HfO₂ to HfO₂, which should shift nothing, yet its vacuum step lies 0.26 ± 0.05 V from that of the stack with no layer, for an unknown cause. So the zero of these shifts is unsure by about that much, and those from the blank were mostly more negative than the measured ones.", "threshold_shift_of_all_cells_V": {"mean": -0.601, "standard_error": 0.073, "cells": 128, "mean_from_the_stack_with_no_layer": -0.336}, "r2SCAN": {"vacuum_step_hafnia_less_silica_eV": -0.941, "slab_gap_eV": 4.34, "highest_filled_state_shares": {"O": 0.94, "Si": 0.0, "Hf": 0.06, "Y": 0.0, "Eu": 0.0}, "lowest_empty_state_shares": {"O": 0.24, "Si": 0.02, "Hf": 0.38, "Y": 0.25, "Eu": 0.11}, "threshold_shift_V": -0.521, "largest_force_left_eV_per_angstrom": 0.116, "dopants": {"Eu": {"effective_coordination_number": 4.94, "oxygen_bond_angstrom": 2.287, "share_of_its_oxygens_on_Si": 0.56, "share_of_its_oxygens_on_Hf": 0.44}, "Y": {"effective_coordination_number": 5.67, "oxygen_bond_angstrom": 2.295, "share_of_its_oxygens_on_Si": 0.5, "share_of_its_oxygens_on_Hf": 0.57}}, "Si_O_Si_bridges": 40, "oxygens_on_one_Si": 15, "O_O_bonds": 0}, "structure_from_the_learned_potentials": {"cell_angstrom": [10.5, 10.5, 29.0], "elements": "O Si O O O O O O O O O O O Si Si Si O O Si Si O O O O Si Si O Si Si O Si O Si O O O O Si O Si Si O O O Si O O O O O Si O O O O O O O Si O Si O Si O O Si Si Si Si O O O Hf O O Hf Hf O O O O O O O O O O O O Hf O O O Hf O Hf O O O O O O Hf O Hf O O Hf Hf Hf O O Hf O O O Hf Hf O O O O Hf O Hf Hf O Hf O Hf O Hf O O Hf Hf O O O Hf O O O Hf O O O O Y O O O Eu O O Y O Y O Y Y Eu Y O", "tags": "01100111000100001100110111110001100100111000001010010110000111100011001111121122222111212221111211212221112211212222112211212122112221122211121211111111111111111111", "positions_angstrom": [[9.02, 7.674, 5.981], [7.114, 8.773, 14.224], [3.338, 7.003, 10.686], [6.569, 7.898, 8.591], [5.704, 0.952, 7.633], [0.967, 6.212, 10.535], [6.771, 10.057, 13.028], [2.602, 1.863, 9.574], [7.184, 9.766, 6.043], [5.627, 4.313, 5.415], [6.888, 3.154, 7.3], [1.405, 3.626, 11.384], [9.786, 10.264, 5.941], [10.114, 6.482, 6.319], [3.222, 9.884, 6.261], [6.782, 3.162, 5.671], [8.828, 8.24, 10.416], [5.861, 8.476, 15.234], [4.653, 4.762, 6.681], [9.652, 3.538, 5.956], [5.649, 6.052, 10.26], [2.984, 7.557, 14.315], [3.261, 10.345, 7.813], [4.117, 3.277, 11.356], [4.808, 6.834, 11.388], [2.41, 6.175, 9.654], [1.688, 9.824, 9.962], [1.715, 8.417, 13.784], [9.175, 4.836, 8.578], [6.327, 1.685, 5.181], [5.993, 0.391, 6.109], [5.49, 8.261, 11.661], [5.868, 9.807, 11.51], [0.166, 2.249, 5.814], [3.303, 5.57, 6.256], [9.924, 4.841, 12.464], [5.41, 5.811, 7.646], [2.508, 6.942, 6.673], [2.347, 1.491, 12.738], [7.303, 1.263, 13.34], [7.767, 8.824, 9.356], [2.224, 7.022, 8.266], [3.272, 8.268, 6.181], [9.987, 6.098, 7.911], [8.67, 9.215, 6.472], [1.891, 0.118, 5.64], [6.851, 9.957, 10.225], [4.352, 3.371, 7.517], [5.903, 2.627, 9.684], [10.084, 5.055, 5.509], [0.534, 0.724, 6.343], [9.817, 4.292, 9.93], [1.067, 7.062, 5.962], [4.43, 0.065, 11.529], [7.646, 7.468, 13.513], [8.748, 9.251, 8.093], [8.274, 3.358, 5.1], [9.363, 3.619, 7.539], [5.638, 2.512, 8.106], [8.824, 1.491, 12.918], [5.759, 3.04, 11.26], [3.939, 0.069, 14.149], [0.265, 4.802, 11.11], [4.597, 10.316, 5.541], [0.81, 0.624, 7.973], [6.348, 6.304, 8.846], [2.757, 3.22, 10.454], [3.235, 0.143, 12.671], [2.168, 0.381, 8.863], [7.698, 5.417, 8.842], [6.195, 1.785, 12.253], [2.765, 4.602, 9.495], [4.236, 5.962, 14.679], [6.123, 5.117, 15.018], [7.099, 8.92, 20.237], [1.958, 0.749, 23.468], [9.398, 4.878, 16.557], [2.211, 5.939, 19.026], [3.707, 7.147, 23.899], [3.706, 9.954, 23.84], [7.205, 9.956, 23.848], [7.208, 1.898, 23.898], [3.707, 4.705, 23.845], [3.653, 0.659, 19.522], [5.386, 3.74, 17.985], [5.062, 8.864, 17.965], [8.947, 4.752, 21.892], [5.934, 0.847, 18.323], [8.956, 7.473, 22.084], [8.956, 0.751, 23.47], [5.456, 10.0, 21.886], [10.36, 3.562, 17.812], [1.011, 2.554, 15.248], [5.33, 9.942, 19.643], [7.993, 2.74, 17.357], [1.957, 5.999, 23.472], [8.366, 8.9, 17.826], [5.407, 6.424, 19.09], [8.946, 10.0, 21.886], [7.082, 1.711, 14.887], [7.205, 4.707, 23.853], [5.456, 4.751, 21.891], [5.458, 0.75, 23.472], [0.123, 3.416, 20.285], [1.9, 4.146, 19.631], [3.702, 8.617, 20.218], [3.707, 1.895, 23.898], [0.208, 3.336, 22.372], [1.95, 9.931, 19.665], [0.947, 1.753, 17.134], [1.955, 4.747, 21.89], [8.817, 4.126, 14.817], [3.709, 8.585, 22.369], [1.958, 2.221, 22.08], [5.457, 7.472, 22.086], [1.954, 9.996, 21.885], [3.544, 7.303, 18.531], [6.513, 3.547, 16.217], [0.205, 9.955, 23.838], [0.208, 7.147, 23.898], [9.966, 0.499, 16.677], [2.269, 8.797, 17.959], [0.208, 8.584, 22.368], [0.86, 0.866, 18.985], [7.207, 3.341, 22.375], [8.905, 9.554, 19.682], [7.208, 7.149, 23.9], [3.708, 3.336, 22.372], [3.249, 4.381, 14.634], [5.571, 4.603, 19.765], [0.209, 1.896, 23.897], [8.956, 6.002, 23.475], [5.459, 2.223, 22.086], [7.618, 5.36, 17.259], [8.925, 2.836, 19.248], [5.458, 6.0, 23.476], [8.957, 2.224, 22.084], [0.206, 4.706, 23.843], [7.286, 3.6, 20.157], [4.195, 1.988, 17.96], [0.216, 8.839, 20.191], [1.957, 7.47, 22.082], [3.817, 3.631, 20.22], [7.207, 8.59, 22.372], [8.24, 9.519, 15.115], [4.919, 2.335, 16.067], [2.254, 9.332, 12.511], [2.442, 3.068, 18.055], [7.783, 0.558, 16.838], [4.857, 6.059, 12.767], [8.572, 0.928, 19.259], [2.845, 0.914, 16.707], [3.161, 2.236, 14.713], [6.746, 4.168, 11.777], [10.1, 6.639, 16.354], [3.636, 9.262, 15.941], [0.39, 7.807, 13.142], [7.684, 5.358, 13.248], [1.444, 9.326, 15.11], [6.505, 7.313, 17.214], [0.389, 8.492, 11.034], [10.395, 2.83, 13.458], [10.081, 8.776, 16.125], [4.198, 6.831, 16.641]]}, "structure_after_r2SCAN": {"cell_angstrom": [10.5, 10.5, 29.0], "elements": "O Si O O O O O O O O O O O Si Si Si O O Si Si O O O O Si Si O Si Si O Si O Si O O O O Si O Si Si O O O Si O O O O O Si O O O O O O O Si O Si O Si O O Si Si Si Si O O O Hf O O Hf Hf O O O O O O O O O O O O Hf O O O Hf O Hf O O O O O O Hf O Hf O O Hf Hf Hf O O Hf O O O Hf Hf O O O O Hf O Hf Hf O Hf O Hf O Hf O O Hf Hf O O O Hf O O O Hf O O O O Y O O O Eu O O Y O Y O Y Y Eu Y O", "tags": "01100111000100001100110111110001100100111000001010010110000111100011001111121122222111212221111211212221112211212222112211212122112221122211121211111111111111111111", "positions_angstrom": [[9.02, 7.674, 5.981], [7.136, 8.669, 14.042], [3.337, 6.921, 10.709], [6.569, 7.898, 8.591], [5.704, 0.952, 7.633], [0.963, 6.181, 10.52], [6.74, 9.96, 12.887], [2.619, 1.857, 9.529], [7.184, 9.766, 6.043], [5.627, 4.313, 5.415], [6.888, 3.154, 7.3], [1.41, 3.592, 11.311], [9.786, 10.264, 5.941], [10.114, 6.482, 6.319], [3.222, 9.884, 6.261], [6.782, 3.162, 5.671], [8.792, 8.207, 10.398], [5.924, 8.4, 15.091], [4.653, 4.762, 6.681], [9.652, 3.538, 5.956], [5.643, 5.989, 10.23], [3.052, 7.374, 14.055], [3.261, 10.345, 7.813], [4.102, 3.236, 11.349], [4.825, 6.765, 11.37], [2.407, 6.153, 9.643], [1.662, 9.828, 9.949], [1.762, 8.243, 13.639], [9.175, 4.836, 8.578], [6.327, 1.685, 5.181], [5.993, 0.391, 6.109], [5.454, 8.218, 11.591], [5.81, 9.76, 11.4], [0.166, 2.249, 5.814], [3.303, 5.57, 6.256], [9.949, 4.733, 12.478], [5.41, 5.811, 7.646], [2.508, 6.942, 6.673], [2.213, 1.32, 12.539], [7.316, 1.115, 13.195], [7.757, 8.822, 9.337], [2.224, 7.022, 8.266], [3.272, 8.268, 6.181], [9.987, 6.098, 7.911], [8.67, 9.215, 6.472], [1.891, 0.118, 5.64], [6.834, 9.956, 10.158], [4.352, 3.371, 7.517], [5.885, 2.592, 9.674], [10.084, 5.055, 5.509], [0.534, 0.724, 6.343], [9.805, 4.295, 9.933], [1.067, 7.062, 5.962], [4.364, 0.001, 11.319], [7.646, 7.358, 13.328], [8.748, 9.251, 8.093], [8.274, 3.358, 5.1], [9.363, 3.619, 7.539], [5.638, 2.512, 8.106], [8.807, 1.281, 12.651], [5.743, 2.975, 11.245], [3.923, -0.094, 13.903], [0.265, 4.784, 11.112], [4.597, 10.316, 5.541], [0.81, 0.624, 7.973], [6.348, 6.304, 8.846], [2.77, 3.209, 10.402], [3.166, 0.003, 12.465], [2.168, 0.381, 8.863], [7.698, 5.417, 8.842], [6.126, 1.695, 12.22], [2.774, 4.586, 9.453], [4.215, 5.778, 14.547], [6.122, 5.057, 15.03], [7.18, 8.636, 19.961], [2.043, 0.465, 23.177], [9.491, 4.612, 16.385], [2.275, 5.663, 18.766], [3.792, 6.864, 23.609], [3.792, 9.671, 23.55], [7.29, 9.673, 23.557], [7.293, 1.614, 23.608], [3.792, 4.422, 23.555], [3.755, 0.4, 19.261], [5.539, 3.448, 17.777], [5.139, 8.572, 17.754], [9.032, 4.468, 21.601], [6.004, 0.558, 18.037], [9.041, 7.19, 21.794], [9.041, 0.468, 23.18], [5.54, 9.716, 21.596], [10.46, 3.275, 17.604], [1.011, 2.342, 15.073], [5.411, 9.677, 19.38], [8.083, 2.485, 17.198], [2.042, 5.716, 23.182], [8.453, 8.604, 17.546], [5.422, 6.128, 18.808], [9.031, 9.717, 21.596], [7.176, 1.525, 14.747], [7.29, 4.424, 23.563], [5.541, 4.468, 21.6], [5.543, 0.467, 23.181], [0.219, 3.155, 20.03], [1.984, 3.871, 19.355], [3.78, 8.363, 19.968], [3.792, 1.612, 23.607], [0.293, 3.053, 22.082], [2.038, 9.709, 19.423], [1.035, 1.493, 16.932], [2.04, 4.464, 21.599], [8.631, 3.884, 14.758], [3.794, 8.302, 22.079], [2.043, 1.937, 21.79], [5.542, 7.189, 21.796], [2.039, 9.713, 21.594], [3.582, 7.06, 18.314], [6.674, 3.338, 16.005], [0.29, 9.672, 23.547], [0.293, 6.864, 23.607], [10.084, 0.21, 16.496], [2.359, 8.582, 17.744], [0.293, 8.301, 22.078], [0.969, 0.677, 18.796], [7.292, 3.058, 22.084], [8.986, 9.244, 19.404], [7.294, 6.866, 23.61], [3.793, 3.053, 22.081], [3.14, 4.273, 14.374], [5.666, 4.334, 19.513], [0.294, 1.613, 23.606], [9.041, 5.718, 23.185], [5.544, 1.94, 21.796], [7.77, 5.111, 17.169], [9.015, 2.534, 19.046], [5.543, 5.717, 23.186], [9.042, 1.941, 21.794], [0.291, 4.422, 23.553], [7.358, 3.287, 19.916], [4.308, 1.765, 17.726], [0.308, 8.59, 19.917], [2.042, 7.187, 21.792], [3.912, 3.354, 19.931], [7.292, 8.306, 22.082], [8.319, 9.412, 14.85], [5.009, 2.197, 15.828], [2.219, 9.17, 12.348], [2.555, 2.839, 17.764], [7.889, 0.312, 16.659], [4.988, 5.948, 12.712], [8.661, 0.616, 19.006], [2.946, 0.697, 16.487], [3.22, 2.108, 14.527], [6.774, 4.062, 11.743], [10.136, 6.359, 16.009], [3.716, 9.094, 15.769], [0.365, 7.7, 13.078], [7.7, 5.248, 13.207], [1.542, 9.121, 14.984], [6.533, 6.997, 16.966], [0.346, 8.47, 10.987], [10.523, 2.525, 13.17], [10.105, 8.513, 15.823], [4.165, 6.66, 16.414]]}, "run_times": ["melt and quench of 2 cells with the learned potential PET-MAD, 64 runs (164 atoms): 2,312 to 5,777 s each on 4 vCPUs (AMD EPYC, Intel Xeon).", "r²SCAN relaxation in VASP, 128 runs (164 atoms): 1,114 to 4,416 s each on 16 vCPUs (AMD EPYC, Intel Xeon).", "HSE06 single point in VASP, 4 runs (164 atoms): 1,417 to 2,151 s each on 16 vCPUs (AMD EPYC)."]}